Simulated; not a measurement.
{"formula": "RhGe", "space_group": "Pnma", "property": "relaxed structure and ground state", "method": {"name": "r²SCAN+rVV10", "program": "dft", "in_general": "The crystal is relaxed with density functional theory in a plane-wave PAW code, using r²SCAN+rVV10, with spin. That is r²SCAN, a meta-GGA functional, with the nonlocal rVV10 term for dispersion forces. DFT starts from a learned potential's guess (PET-MAD or PET-OMat) where that lies near the starting structure, and from the starting structure too where the guess goes far. A few collinear magnetic orders are tried wherever a moment survives, and the relaxation keeps the starting symmetry unless such an order lowers it. All this is at 0 K, for perfectly ordered crystals, without zero-point energy, spin–orbit coupling or a Hubbard U."}, "values": {"volume_Å3_per_atom": 14.93, "density_g_per_cm3": 9.76, "formation_energy_eV_per_atom": -0.57, "cohesive_energy_eV_per_atom": 5.51, "band_gap_eV": 0.0, "magnetic_order": "none"}, "structure": {"cell": {"a": 5.652, "b": 3.288, "c": 6.425}, "sites": [["Rh", "4c", 0.0045, 0.25, 0.2031], ["Ge", "4c", 0.1917, 0.25, 0.5644]], "relaxed_in": "r²SCAN+rVV10", "starting_structure": "a measured one from the Crystallography Open Database", "before_relaxation": {"space_group": "Pnma", "cell": {"a": 5.7, "b": 3.25, "c": 6.48}, "sites": [["Rh", "4c", 0.007, 0.25, 0.202], ["Ge", "4c", 0.191, 0.25, 0.564]]}}, "measured": ["Measured at an unlisted temperature: a = 5.700 Å, b = 3.250 Å and c = 6.480 Å (Wyckoff, Crystal Structures, volume 1, 1963; COD 9008941). The relaxed volume is 0.5% smaller. In the measured cell, the relaxed fractional coordinates put every atom within 0.02 Å of its measured place."], "notes_on_the_results": {"notes": ["Relaxed RhGe: space group Pnma, 8 atoms in the primitive cell, 14.93 Å³ per atom, 9.76 g/cm³", "Neighbours: Rh has 6 Ge at 2.47 to 2.55 Å and 4 Rh (2 at 2.89 and 2 at 3.08 Å). Ge has 6 Rh at 2.47 to 2.55 Å and 2 Ge at 2.84 Å.", "Formation energy: −0.570 eV per atom, from fcc Rh (space group Fm-3m) and Ge (space group Fd-3m).", "Magnetism: no moments. No lower state came from starting with parallel spins.", "Band gap (r²SCAN+rVV10): none, so it is a metal. The density of states at the Fermi level, averaged over about 0.1 eV, is 0.47 per eV per atom."]}, "run_times": {"this_calculation": ["r²SCAN+rVV10 single point, 5 runs (8 atoms): from 9 s (270 k-points, spin-polarised, light settings) to 26 s (756 k-points) on 4 vCPUs, summing to 88 s.", "r²SCAN+rVV10 relaxation (8 atoms, 320 k-points, 7 steps): 10 s on 16 vCPUs (AMD EPYC).", "r²SCAN+rVV10 single point with band energies (8 atoms, 360 k-points, bands at 315 k-points): 9 s on 16 vCPUs (AMD EPYC).", "Together these used 11 vCPU-minutes."]}}